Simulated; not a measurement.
{"formula": "Rb5Hg19", "space_group": "I4/m", "property": "orbital make-up of the electronic states", "method": {"name": "r²SCAN, with Löwdin's projections of the states", "program": "our DFT code", "known_error": "In our tests on 61 crystals, our DFT code and VASP agreed within 0.05 eV on a centre and 1 point on a share nine times in ten, but another choice of orbitals often changes a share by 10 to 60% of itself, and typically moves a centre by 0.1 eV, or by 0.3 for an early metal's d and 0.7 for a metal's p."}, "notes": ["Our DFT code projects the states on free atoms' orbitals, made orthogonal by Löwdin's method, and our own script averages over energy, so counts and shares are approximate.", "A shell's centre is the mean energy of the middle 80% of its filled states, over all its element's atoms, and its marks are the means around their 10% and 90% points. Its count includes its share of the bonds, so a formally empty shell has one too.", "Energies are from the Fermi level, and states are counted down to −17 eV. A shell may have gaps between its marks, so its centre is a mean and needn't be a level. Weight in a distant band can pull a mark far out, and the centre too.", "Densities of states are of both spins, and are converged to about 5%, except beside narrow peaks and in dips. Those at the Fermi level are averaged over about 0.1 eV, so beside a steep edge they take in its tail.", "The empty d shell of Rb isn't projected on, though those of Ca, Sr and Ba are. So the other atoms' figures take in part of that weight, and can read up to about a fifth higher than they would beside one of those three.", "These states are calculated without spin–orbit coupling, which would split Hg 5d and Rb 4p."], "caution": "Some of these results are doubtful; see the notes after them.", "structure": {"cell": {"a": 11.876, "c": 10.706}, "sites": [["Rb", "2a", 0, 0, 0], ["Rb", "8h", 0.1752, 0.3794, 0], ["Hg", "2b", 0, 0, 0.5], ["Hg", "4d", 0, 0.5, 0.25], ["Hg", "16i", 0.0802, 0.1726, 0.2859], ["Hg", "16i", 0.1127, 0.7042, 0.1396]], "relaxed_in": "r²SCAN", "starting_structure": "a calculated one from the Materials Project"}, "values": {"filled_shells": {"Rb 4p": {"electrons_per_atom": 6.0, "centre_eV": -12.64, "lower_mark_eV": -12.8, "upper_mark_eV": -12.6}, "Hg 5d": {"electrons_per_atom": 10.0, "centre_eV": -7.47, "lower_mark_eV": -8.1, "upper_mark_eV": -6.7}}, "states_at_the_fermi_level_per_eV_per_atom": 0.31, "mean_states_per_eV_per_atom_in_ranges_from_the_fermi_level": {"−1.5 to 0 eV": 0.25, "−0.3 to 0 eV": 0.27, "0 to 0.3 eV": 0.42, "0 to 1.5 eV": 0.47}, "shares_at_the_fermi_level_percent": {"Hg 5d": 1, "the rest": 99}, "states_at_the_fermi_level_per_eV_per_atom_of_its_element": {"Hg 5d": 0.003}}, "ground_state": {"method": "r²SCAN", "program": "our DFT code", "energy_above_hull_meV_per_atom": 0, "magnetic_order": "none"}, "notes_on_the_results": {"notes": ["Within 1.5 eV of the Fermi level the density of states, per eV and atom and averaged over about 0.1 eV, is highest (0.56) at +0.95 eV. Within 1.5 eV of the Fermi level it is lowest (0.17) at the lower end of that range.", "The rest of the states lies in shells that aren't named, such as most elements' outer s, or in no orbital, as between the atoms. At the Fermi level it is so large that the named shells are a poor description. Most metals' empty p shells aren't projected on, so their neighbours' counts and shares take in part of that weight."]}, "run_times": {"this_property": ["Our DFT code, r²SCAN single point with density of states (24 atoms, 5×5×5 k-mesh, 9×9×9 k-mesh for the density of states): 96 s on 16 vCPUs (AMD EPYC)."]}}